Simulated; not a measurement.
{"material": "amorphous Si₇₉Zr₂₁ oxide", "family": "silicate glasses and oxynitrides", "design": {"base": "Si", "second": "Zr", "second_percent": 21, "third": null, "third_percent": 0, "fourth": null, "fourth_percent": 0, "nitrogen": 0}, "nominal_atomic_percent": {"O": 66.67, "Si": 26.33, "Zr": 7.0}, "method": "The learned potential PET-MAD-S 1.6 cooled 6 melts of about 100 atoms (starting temperature 4000 to 4400 K) at 88 to 97 K/ps, with its pressure corrected to DFT's, to 45% of their starting temperature, and then to 300 K in a few ps. r²SCAN+rVV10 then relaxed each glass's atoms and volume at 0 K. Springs kept the hot anions from pairing. So fast a quench leaves more disorder than a real glass has, and the composition may really crystallise or unmix. VASP then calculated the cells in r²SCAN+rVV10 at one k-point, without spin. A cell counts as relaxed if no force is over 0.15 eV/Å. A learned potential proposes how the ions follow a strain or a field, and directions in which it slides are pinned. That can leave one cell's modulus a fifth too high. The moduli are Voigt's averages, an upper bound. Neighbours are counted within 1.32 times the cation's usual distance to its three nearest anions, and their means are over the cations. The mean bond length averages each kind of bond's median. The formation energy is from the elements' crystals and molecules, whose runs had their own cutoff and k-meshes, with no correction. The electrons' responses are plain r²SCAN's. The spectrum is of independent electrons on a finer mesh, with the empty bands raised by HSE06's shift. Tauc's line is fitted where α is 30,000 to 200,000 per cm, and no gap is given where it ends well below the cells' lowest transitions. The index is at 633 nm, from ε∞ in a finite field, with that spectrum's dispersion.", "check_against_measurements": {"summary": "Against measurements on dense films and bulk glasses of oxides and oxynitrides, this method's mean error, and its root-mean-square error in a change, were: density 1% low and 5% (45 cases); Young's modulus 18% low and 21% (29 cases); index 1% high and 3% (34 cases); dielectric constant κ 3% low and 37% (76 cases); Tauc gap 13% low and 23% (31 cases, and 1 with no value). Over amorphous materials of all sorts, they were 1% high and 2% for 50 bond lengths, and 1% high and 13% for 53 coordination numbers. No formation energy or thermal conductivity was compared.", "properties": {"density": {"bar": "met", "least_change_taken_as_resolved": "12%"}, "Young's modulus": {"bar": "missed, with an error in a change of 21% (23% among films), against a bar of 11% and 64% for predicting no change", "least_change_taken_as_resolved": "26%"}, "refractive index": {"bar": "missed, with an error in a change of 4.1% among films, against a bar of 3.5% and 19% for predicting no change", "least_change_taken_as_resolved": "7%"}, "dielectric constant κ": {"bar": "missed, with an error in a change of 37% (45% among films), against a bar of 15% and 90% for predicting no change", "least_change_taken_as_resolved": "57%"}, "Tauc gap": {"bar": "missed, with an error in a change of 23%, against a bar of 9% and 39% for predicting no change", "least_change_taken_as_resolved": "26%"}, "mean bond length": {"bar": "missed, with an error in a change of 2.7% among films, against a bar of 2% and 22% for predicting no change", "least_change_taken_as_resolved": "4%"}, "mean coordination number": {"bar": "missed, with an error in a change of 13% (15% among films), against a bar of 10% and 69% for predicting no change", "least_change_taken_as_resolved": "17%"}}}, "density_g_per_cm3": {"mean": 2.739, "standard_error": 0.053, "cells": 6}, "youngs_modulus_gpa": {"mean": 69.087, "standard_error": 2.716, "cells": 6}, "refractive_index": {"mean": 1.573, "standard_error": 0.013, "cells": 4}, "static_dielectric_constant": {"mean": 5.456, "standard_error": 0.141, "cells": 4}, "tauc_gap_ev": {"mean": 5.907, "standard_error": 0.17, "cells": 4}, "mean_coordination": {"mean": 4.286, "standard_error": 0.043, "cells": 6}, "mean_bond_length_angstrom": {"mean": 1.73, "standard_error": 0.008, "cells": 6}, "formation_energy_ev_per_atom": {"mean": -3.093, "standard_error": 0.003, "cells": 6}, "reuss_lower_bound_on_youngs_modulus_gpa": 63.308, "neighbours": {"O": {"Si": {"number": 1.578, "median_distance_angstrom": 1.619}, "Zr": {"number": 0.565, "median_distance_angstrom": 2.04}}, "Si": {"O": {"number": 4.0, "median_distance_angstrom": 1.619}}, "Zr": {"O": {"number": 5.357, "median_distance_angstrom": 2.04}}}, "spectrum": {"note": "Near and below the gap it includes the defect states that so fast a quench leaves.", "photon_energy_ev": [4.9, 5.4, 5.9, 6.4, 6.9, 7.4, 7.9, 8.4, 8.9], "epsilon_2": [0.0, 0.0, 0.008, 0.161, 0.448, 0.986, 1.277, 1.31, 1.292]}, "notes_on_the_results": {"remarks": ["HSE06's highest filled and lowest empty levels at Γ, which may be a defect's, lie 5.52, 5.72, 6.07, 5.72 eV apart in the cells. It puts the six levels on each side of the gap 1.22 eV further apart, on average, than r²SCAN does.", "Tauc's line is fitted to the cells' mean r²SCAN spectrum of independent electrons, raised by that much, where α is 30,000 to 200,000 cm⁻¹. α first reaches 10,000 cm⁻¹ at 6.15 eV and 100,000 cm⁻¹ at 7.05 eV.", "The cells' own indices are 1.593, 1.554, 1.598, 1.546, and those cells' mean density is 2.699 g/cm³."]}, "run_times": ["melt and quench on the learned potential PET-MAD-S 1.6 (with VASP's single points, to correct its pressure), 6 runs (99 to 102 atoms): 3,107 to 5,434 s each on 4 vCPUs (AMD EPYC, Intel Xeon).", "r²SCAN+rVV10 relaxation in VASP, 6 runs (99 to 102 atoms): 237 to 618 s each on 16 vCPUs (AMD EPYC, Intel Xeon).", "r²SCAN response to a field in VASP, 4 runs (99 to 102 atoms): 1,832 to 5,166 s each on 16 vCPUs (AMD EPYC).", "r²SCAN+rVV10 force constants in VASP, 4 runs (99 to 102 atoms): 561 to 752 s each on 16 vCPUs (AMD EPYC, Intel Xeon).", "r²SCAN+rVV10 elastic constants in VASP, 6 runs (99 to 102 atoms): 666 to 1,883 s each on 16 vCPUs (AMD EPYC, Intel Xeon).", "HSE06 levels in VASP, 4 runs (99 to 102 atoms): 168 to 244 s each on 16 vCPUs (AMD EPYC, Intel Xeon).", "r²SCAN optical spectrum in VASP, 4 runs (99 to 102 atoms): 377 to 905 s each on 16 vCPUs (AMD EPYC, Intel Xeon)."]}